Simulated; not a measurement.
{"formula": "CaMnAl4", "space_group": "Pmma", "property": "orbital make-up of the electronic states", "method": {"name": "r²SCAN, with Löwdin's projections of the states", "program": "our DFT code", "known_error": "In our tests on 61 crystals, our DFT code and VASP agreed within 0.05 eV on a centre and 1 point on a share nine times in ten, but another choice of orbitals often changes a share by 10 to 60% of itself, and typically moves a centre by 0.1 eV, or by 0.3 for an early metal's d and 0.7 for a metal's p."}, "notes": ["Our DFT code projects the states on free atoms' orbitals, made orthogonal by Löwdin's method, and our own script averages over energy, so counts and shares are approximate.", "A shell's centre is the mean energy of the middle 80% of its filled states, over all its element's atoms, and its marks are the means around their 10% and 90% points. Its count includes its share of the bonds, so a formally empty shell has one too.", "Energies are from the Fermi level, and states are counted down to −12 eV, or −17 for Al 3p. A shell may have gaps between its marks, so its centre is a mean and needn't be a level. Weight in a distant band can pull a mark far out, and the centre too.", "Densities of states are of both spins, and are converged to about 5%, except beside narrow peaks and in dips. Those at the Fermi level are averaged over about 0.1 eV, so beside a steep edge they take in its tail.", "The rest of the states lies in shells that aren't named, such as most elements' outer s, or in no orbital, as between the atoms. Most metals' empty p shells aren't projected on, so their neighbours' counts and shares take in part of that weight.", "The empty d shell of Ca is projected on for the shares, and not for the counts.", "The d shell of Ca is wide enough to take in part of the neighbours' states, so its weight at the Fermi level can be too high.", "The remaining notes are on the crystal's structure and ground state.", "r²SCAN can give a metal moments that are too large, or that the real one lacks, and can choose the wrong order."], "structure": {"cell": {"a": 7.88, "b": 4.005, "c": 6.96}, "sites": [["Ca", "2e", 0.25, 0, 0.383], ["Mn", "2e", 0.25, 0, 0.8042], ["Al", "2a", 0, 0, 0], ["Al", "2f", 0.25, 0.5, 0.0432], ["Al", "4j", 0.0611, 0.5, 0.7007]], "relaxed_in": "r²SCAN", "starting_structure": "a calculated one from the Alexandria database"}, "values": {"filled_shells": {"Mn 3d": {"electrons_per_atom": 6.0, "centre_eV": -2.34, "lower_mark_eV": -3.9, "upper_mark_eV": -0.7}, "Al 3p": {"electrons_per_atom": 2.4, "centre_eV": -3.19, "lower_mark_eV": -7.2, "upper_mark_eV": -0.8}}, "states_at_the_fermi_level_per_eV_per_atom": 0.39, "mean_states_per_eV_per_atom_in_ranges_from_the_fermi_level": {"−1.5 to 0 eV": 0.5, "−0.3 to 0 eV": 0.32, "0 to 0.3 eV": 0.4, "0 to 1.5 eV": 0.45}, "shares_at_the_fermi_level_percent": {"Al 3p": 41, "Mn 3d": 36, "Ca 3d": 11, "the rest": 11}, "states_at_the_fermi_level_per_eV_per_atom_of_its_element": {"Ca 3d": 0.27, "Mn 3d": 0.85, "Al 3p": 0.24}}, "ground_state": {"method": "r²SCAN", "program": "our DFT code", "energy_above_hull_meV_per_atom": 71, "magnetic_order": "ferromagnetic"}, "notes_on_the_results": {"notes": ["Within 1.5 eV of the Fermi level the density of states, per eV and atom and averaged over about 0.1 eV, is highest (0.69) at −1.15 eV. Within 1.5 eV of the Fermi level it is lowest (0.29) at −0.25 eV."]}, "run_times": {"this_property": ["Our DFT code, r²SCAN single point with density of states, 2 runs (12 atoms, 225 k-points, 1,440-point k-mesh for the density of states, spin-polarised): 35 to 53 s each on 16 vCPUs (AMD EPYC).", "Of these, the runs added for the analysis of the shells (methods run: r²SCAN) used 14 vCPU-minutes.", "Of these, the runs added for the analysis of the Fermi level (methods run: r²SCAN) used 9.3 vCPU-minutes.", "A calculation may also rest on runs that weren't added for it."]}}